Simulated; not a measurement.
{"formula": "Na2U(PO4)2", "space_group": "P-3", "property": "band gap", "method": {"name": "HSE06, without phonons or spin–orbit coupling", "program": "dft", "known_error": "We have no test on such magnets, and in our tests on four magnetic dioxides of actinides HSE06 missed the measured gap by 0.3 eV on average."}, "notes": ["Spin–orbit coupling, which is left out, splits a partly filled f shell, and may change this gap markedly.", "The remaining notes are on the crystal's structure and ground state.", "The ground state's moments on uranium are the spins alone, without the orbital moments that spin–orbit coupling brings. The real moments on uranium, and their order, may be quite different, or they may vanish.", "r²SCAN+U can choose the wrong magnetic order, or give one to a crystal that really has none."], "caution": "The crystal's structure or ground state is in some doubt; see the notes after the results.", "values": {"band_gap_eV": 3.59, "gap_type": "direct", "valence_top_at": "L", "conduction_bottom_at": "L", "least_direct_gap_eV": 3.59, "band_gap_with_spin_orbit_eV": null, "sizes_of_the_largest_moments_within_atomic_spheres_μB": {"U": 1.71}}, "structure": {"cell": {"a": 5.055, "c": 8.717}, "sites": [["Na", "2d", "1/3", "2/3", 0.3506], ["U", "1a", 0, 0, 0], ["P", "2d", "1/3", "2/3", 0.7755], ["O", "2d", "1/3", "2/3", 0.6038], ["O", "6g", 0.0488, 0.3771, 0.84]], "relaxed_in": "r²SCAN+U (U = 1 eV on uranium)", "starting_structure": "a calculated one, made by putting other elements into a structure from the Materials Project or the Crystallography Open Database and relaxing it with the learned potential PET-OMat"}, "ground_state": {"method": "r²SCAN+U", "program": "dft", "energy_above_hull_meV_per_atom": 9, "band_gap_eV": 2.15, "band_gap_with_spin_orbit_eV": 1.8, "magnetic_order": "ferromagnetic", "kind_of_order_is_decided_in_this_method": false}, "notes_on_the_results": {"notes": ["Both edges belong to the majority spin.", "The valence bands are as high at K, to within 0.01 eV.", "HSE06 with spin–orbit coupling isn't set up here for magnets. The change that the coupling makes in r²SCAN+U would leave a gap of 3.24 eV, but what it does to this partly filled shell there needn't hold in HSE06.", "The remaining notes are on the crystal's structure and ground state.", "The magnetic order is undecided, since the lowest states are too close to rank with confidence."]}, "run_times": {"this_property": ["HSE06 single point with band energies, 2 runs (13 atoms, 48 k-points, bands at 3 k-points, spin-polarised): 92 s each on 16 vCPUs.", "PBEsol+U single point, 2 runs (13 atoms, 18 k-points, spin-polarised): 7 to 8 s each on 4 vCPUs (Intel Xeon).", "PBEsol+U search for the lowest filling of the orbitals (13 atoms, 18 k-points, spin-polarised, light settings): 30 s on 4 vCPUs (Intel Xeon).", "Together these used 52 vCPU-minutes."]}}